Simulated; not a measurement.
{"property": "binding energies and charge levels of a defect pair", "host": "zinc-blende CdTe", "formula": "CdTe", "space_group": "F-43m", "defect": "Na on a site of Cd next to a vacancy of Te", "symbol": "Na_Cd–v_Te", "method": "The defects' values and the gaps are calculated by DFT, and not measured. The main ones are the hybrid HSE06's, with r²SCAN's beside them where those were obtained. The program is the DFT code (and for some runs version 0.2.0), a plane-wave PAW code, at 420 eV, with one mean-value k-point in each supercell. In every functional the cell is held at r²SCAN's lattice, and the host's sites and the distances between them are r²SCAN's. At each charge r²SCAN relaxed many starts in the small cell (sites, bonds made or broken, spins and random moves), and the best of those in the main cell. HSE06 then relaxed the best few at the charges that might be stable, with further starts where a carrier might settle on one atom. Charged cells have Kumagai and Oba's correction (Phys. Rev. B 89, 195205), by our own code, with the static permittivity. Band edges are the perfect crystal's in the same functional, a hybrid's from a coarse mesh plus r²SCAN's change to a fine one, and they aren't shifted to the measured gap. As a check of the size, r²SCAN's lowest structures were relaxed again in the large cell. There is no spin–orbit coupling, dispersion term or vibrational energy. Each run's spin is collinear and fixed. Open shells with no net spin were tried only on dangling bonds in a covalent crystal, or where some moments had turned over by themselves. Holes on separate anions were mostly tried only with parallel spins, so their net spin is undecided.", "known_error": "Against 60 measured levels of pairs, most of them in Si and none a deep one in an oxide, this method's HSE06 missed by 0.09 eV on average and by at most 0.42, so close levels or spins may be in the wrong order, and 14 of the 60 came out metastable or at or beyond a band's edge. Against 18 measured binding energies HSE06 missed by 0.21 eV on average and by at most 0.74, nearly always binding too strongly. Other functionals' values weren't checked against measurements. Levels in wide-gap oxides and nitrides are probably less sure, since they move with the share of exact exchange. The large cell moved about 95% of r²SCAN's levels and bindings by 0.09 eV or less, though it tends to move a layered host's further. Searching 61 defects again, with three times the random moves, found a lower state in HSE06 for 5 of them, by 0.2 to 0.5 eV, and at 7 of 183 stable charges.", "definitions": "The two parts are nearest neighbours of their kinds of site, and an interstitial lies beside its partner or on an atom beside it. A binding energy is the separate parts' energy less the pair's, so it's positive where they attract. At a fixed charge the parts share it in the cheapest way that their counted states allow, which may leave a hole (h⁺) or an electron (e⁻) to the crystal. At a given Fermi level each has its own stable charge, and electrons come and go at that level. A neutral defect is the lowest of its neutral state and its charged ones with their carriers given to the crystal, at the band's edge or self-trapped. Each charge has the lowest sites, shape and spin that were found for it, so a level may join states on unlike sites. Levels are thermodynamic. Stable charges, structures and unlabelled values are HSE06's. A level at or just beyond an edge is of a localised state, and may lie inside the real gap, above all where HSE06's is too narrow. Another functional's values are for the same charges, from its own valence band, and may lie outside its own gap. They're left out where no such state was obtained in it, or its lowest isn't counted. A state isn't counted if a carrier has over 30% of its weight spread on the far half of the atoms, so shallow, hydrogen-like levels are missing, and such a donor or acceptor shows as charged across the gap. Nor is one in which the host breaks down at an extreme charge, by joining its anions with more holes than the parts bring or by further atoms leaving their sites, though most that have a milder charge's shape do count, as do most pairs with v_O at +2. Such states weren't searched in full. A state's energy is its cell's less the perfect cell's, with its electrons exchanged at the valence band's top and no reservoir for its atoms. Its nearest atoms are in Å from its middle. An atom's moment is the spin in its share of the cell, which can be a neighbour's dangling bond's. A small v is a vacancy.", "notes_with_values_in_HSE06_unless_they_name_another_method": ["Some of these results are doubtful; see the notes after them."], "band_gap_eV": {"HSE06": 1.51, "r2SCAN": 1.17}, "binding_energies": {"at_fixed_charge": [{"reaction": "Na_Cd(-1) + v_Te(+2) → Na_Cd–v_Te(+1)", "binding_eV": {"HSE06": 0.86, "r2SCAN": 0.88, "r2SCAN_in_the_large_cell": 0.87}}, {"reaction": "Na_Cd(-1) + v_Te(0) → Na_Cd–v_Te(-1)", "binding_eV": {"HSE06": 0.57, "r2SCAN": 0.6, "r2SCAN_in_the_large_cell": 0.6}}], "by_fermi_level_in_HSE06": [{"fermi_level": "the valence band's top", "reaction": "Na_Cd(-1) + v_Te(+2) → Na_Cd–v_Te(+1)", "binding_eV": {"HSE06": 0.86}}, {"fermi_level": "mid-gap", "reaction": "Na_Cd(-1) + v_Te(+2) → Na_Cd–v_Te(+1)", "binding_eV": {"HSE06": 0.86}}, {"fermi_level": "the conduction band's bottom", "reaction": "Na_Cd(-1) + v_Te(0) → Na_Cd–v_Te(-1)", "binding_eV": {"HSE06": 0.57}}], "between_neutral_defects_in_HSE06": {"binding_eV": {"HSE06": 1.61}, "with_their_carriers_in_the_crystal": ["Na_Cd–v_Te(+1)", "Na_Cd(-1)"]}}, "stable_charges_in_HSE06": [1, -1], "charge_transition_levels": [{"transition": "(+1/-1)", "above_valence_band_eV": {"HSE06": 1.28, "r2SCAN": 0.92, "r2SCAN_in_the_large_cell": 0.92}, "below_conduction_band_in_HSE06_eV": 0.24}], "levels_of_metastable_charges_between": [{"transition": "(0/-1)", "above_valence_band_eV": {"HSE06": 0.84, "r2SCAN": 0.5}, "below_conduction_band_in_HSE06_eV": 0.67}], "parts_alone": {"Na_Cd": {"stable_charges_in_HSE06": [-1], "charge_transition_levels": []}, "v_Te": {"stable_charges_in_HSE06": [2, 0], "charge_transition_levels": [{"transition": "(+2/0)", "above_valence_band_eV": {"HSE06": 1.13, "r2SCAN": 0.78, "r2SCAN_in_the_large_cell": 0.78}, "below_conduction_band_in_HSE06_eV": 0.38}], "levels_of_metastable_charges_between": [{"transition": "(+1/0)", "above_valence_band_eV": {"HSE06": 0.62, "r2SCAN": 0.27, "r2SCAN_in_the_large_cell": 0.27}, "below_conduction_band_in_HSE06_eV": 0.89}]}}, "states": [{"method": "HSE06", "charge": 1, "stable_for_fermi_levels_eV": [0.0, 1.28], "net_spin_μB": 0, "structure": "One Na lies on a 4-fold site of Cd, with 3 Te at 2.95 Å. A 4-fold site of Te is empty, 2.60 Å from the Na.", "energy_eV": {"HSE06": 13756.543}, "of_which_Kumagai_Oba_correction_eV": 0.01, "nearest_atoms": ["Na 0.75 -0.75 0.75", "Te 2.53 0.79 2.53", "Te 2.53 -2.53 -0.79", "Te -0.79 -2.53 2.53", "Cd -2.82 2.82 1.34", "Cd 1.34 2.82 -2.82", "Cd -2.82 -1.35 -2.82"], "next_state_found": {"method": "HSE06", "higher_by_eV": {"HSE06": 0.59}, "net_spin_μB": 0, "structure": "One Na lies between the sites, with 4 Te at 2.82 to 3.10 Å and 5 Cd at 3.36 to 3.72 Å. A 4-fold site of Te is empty, 5.03 Å from the Na. A 4-fold site of Cd is empty, 2.81 Å from the Na. The two empty sites are 2.84 Å apart."}}, {"method": "HSE06", "charge": 0, "stable_for_fermi_levels_eV": null, "net_spin_μB": 1, "structure": "One Na lies 0.69 Å from a 4-fold site of Cd, with 3 Te at 3.03 to 3.10 Å and 1 Cd at 3.73 Å. A 4-fold site of Te is empty, 2.17 Å from the Na. Its largest moments, in μB, are 0.47 on Cd and 0.12 on Na.", "energy_eV": {"HSE06": 13758.254}, "of_which_Kumagai_Oba_correction_eV": 0}, {"method": "HSE06", "charge": -1, "stable_for_fermi_levels_eV": [1.28, 1.51], "net_spin_μB": 0, "structure": "One Na lies 0.70 Å from a 4-fold site of Cd, with 3 Te at 3.05 to 3.07 Å and 2 Cd at 3.54 Å. A 4-fold site of Te is empty, 2.14 Å from the Na. Of the host's other atoms, these have drawn together: Cd–Cd from 4.64 to 2.89 Å.", "energy_eV": {"HSE06": 13759.098}, "of_which_Kumagai_Oba_correction_eV": 0.175, "nearest_atoms": ["Na 0.63 -0.60 0.63", "Cd -1.66 2.10 0.39", "Cd 0.39 2.10 -1.65", "Te 2.61 0.59 2.62", "Te 2.58 -2.63 -0.59", "Te -0.59 -2.63 2.58", "Cd -2.64 -1.41 -2.63"], "next_state_found": {"method": "HSE06", "higher_by_eV": {"HSE06": 0.17}, "net_spin_μB": 0, "structure": "One Na lies 0.55 Å from a 4-fold site of Cd, with 3 Te at 3.02 to 3.03 Å and 3 Cd at 3.77 to 3.78 Å. A 4-fold site of Te is empty, 2.29 Å from the Na. Of the host's other atoms, these have drawn together: Cd–Cd from 4.64 to 3.41 Å, Cd–Cd from 4.64 to 3.42 Å and Cd–Cd from 4.64 to 3.42 Å."}}], "search": {"charges_tried": [-3, -2, -1, 0, 1, 2, 3], "r2SCAN_relaxations_in_the_small_cell": 307, "r2SCAN_relaxations_in_the_main_cell": 33, "HSE06_relaxations": 8}, "host_crystal": {"lattice": "relaxed in r²SCAN", "primitive_cell_Å": ["3.2787 -3.2787 0.0000", "-3.2787 0.0000 -3.2787", "3.2787 3.2787 0.0000"], "atoms_Å": ["Cd 0.0000 0.0000 0.0000", "Te 1.6394 -1.6394 -1.6393"], "static_permittivity_in_r2SCAN_xx_yy_zz": [10.7, 10.7, 10.7], "supercells": {"small": {"atoms": 64, "nearest_image_Å": 13.1}, "main": {"atoms": 216, "nearest_image_Å": 19.7, "matrix": [[-3, -6, -3], [-3, 0, 3], [-3, 0, -3]], "k_point": [0.23, -0.23, -0.25]}, "large": {"atoms": 304, "nearest_image_Å": 24.1}}}, "notes_on_the_results": {"notes_with_values_in_HSE06_unless_they_name_another_method": ["For Na_Cd(0), 2 of 3 relaxations in HSE06 gave no result, so a lower state may be missing."]}, "run_times": ["search of many r²SCAN relaxations, four at a time, in the small cell, 12 runs (63 to 64 atoms): 1,589 to 6,326 s each on 16 vCPUs (AMD EPYC, Intel Xeon).", "r²SCAN relaxation, in the main cell, 35 runs: 7 to 30 s each on one H100.", "HSE06 band edges, in the primitive cell (2 atoms): 16 s on 32 vCPUs (AMD EPYC).", "r²SCAN band edges, in the primitive cell, 2 runs (2 atoms): 8 to 29 s each on 32 vCPUs (AMD EPYC).", "HSE06 relaxation, in the main cell, 9 runs: 29 to 92 s each on one H100.", "r²SCAN relaxation, in the large cell, 3 runs: 12 to 19 s each on one H100."]}